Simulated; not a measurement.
{"material": "amorphous SiO₂/largely crystalline HfO₂ with an oxide layer of Th, at 10.9×10¹⁴ cations/cm²", "family": "thinner and thicker dipole layers between amorphous silica and largely crystalline hafnia", "design": {"dopant": "Th", "codopant": null, "share": 50, "cations": 12}, "added_cations_1e14_per_cm2": {"Th": 10.88}, "method": "Learned potentials made this structure. NEP89 quenched the two films, and PET-MAD relaxed them, and then, with every mass set to 25 u, melted the middle of the stack at 5000 K, held it at 3200 K for 4.5 ps, cooled it to 1400 K in 9 ps and then to 100 K, and relaxed it. r²SCAN at 500 eV (PAW, Γ point, dipole correction) then relaxed it for up to 12 steps, towards 0.12 eV/Å. Atoms tagged 0 stayed where the potentials put them, and those tagged 2 moved as one body. The undoped stacks' and crystalline oxides' values were calculated beforehand in the DFT code, with the same PAW files. A threshold shift is the vacuum step of a blank, which is the same stack with a layer of HfO₂, less this stack's. The blank's layer has as many cations as this one. What HSE06 adds to the blank is taken from a blank with eight. No cell was tested for whether bonds still join the silica to the hafnia.", "check_against_measurements": "At this dose the method failed its check. With La, Al and Y, mean shifts from the blank were 0.37 V off, where predicting no shift gives 0.29, though the three came out in the measured order. From the stack with no layer, which wasn't the check's zero, they were 0.20 V off. The measured values were interpolated or scaled from other doses, and the other elements and quantities are unchecked at this one. No measured shift was compared for Th.", "limits": "There is no silicon channel, gate metal or fixed charge, and the layer was put at the interface by hand. The potentials have no explicit long-range electrostatics. PET-MAD's energies favour large dipoles more than r²SCAN's do, so it probably exaggerates differences between layers. The slab's free faces can set its gap. The melt's height is fixed by an assumed volume for each oxide, which the added thickness mostly repeats.", "note": "This is one small glass. Its step scatters from glass to glass by 0.6 to 1.2 V, depending on the layer, so only the mean of many is a prediction. A state's shares are as the DFT code divides it among the atoms, and another division would give other shares.", "zero_of_the_shifts": "The blank only adds HfO₂ to HfO₂, which should shift nothing, yet its vacuum step lies 0.41 ± 0.05 V from that of the stack with no layer, for an unknown cause. So the zero of these shifts is unsure by about that much, and those from the blank were mostly more negative than the measured ones.", "threshold_shift_of_all_cells_V": {"mean": -0.515, "standard_error": 0.069, "cells": 127, "mean_from_the_stack_with_no_layer": -0.105}, "r2SCAN": {"vacuum_step_hafnia_less_silica_eV": -0.249, "slab_gap_eV": 4.09, "highest_filled_state_shares": {"Si": 0.0, "O": 0.96, "Hf": 0.04, "Th": 0.0}, "lowest_empty_state_shares": {"Si": 0.07, "O": 0.49, "Hf": 0.23, "Th": 0.21}, "threshold_shift_V": -1.594, "largest_force_left_eV_per_angstrom": 0.435, "dopants": {"Th": {"effective_coordination_number": 5.85, "oxygen_bond_angstrom": 2.364, "share_of_its_oxygens_on_Si": 0.36, "share_of_its_oxygens_on_Hf": 0.5}}, "Si_O_Si_bridges": 40, "oxygens_on_one_Si": 16, "O_O_bonds": 0}, "structure_from_the_learned_potentials": {"cell_angstrom": [10.5, 10.5, 32.0], "elements": "Si O O O O Si O Si O O O O O O O O Si O O O O Si Si O Si Si Si Si O O O O O O O O O Si O O O Si Si O O O Si O Si Si Si Si O O Si O O O O O O O Si Si O O Si Si O Si O O Hf O O O Hf O O Hf O Hf Hf Hf O O O Hf Hf Hf O O O O O O O O O O O Hf O Hf Hf O O O Hf Hf O Hf O Hf O O O O O Hf Hf O O O O O Hf O O O O Hf Hf O Hf O O O O O O O Hf Hf O Th Th O O Th O O O Th O O O O Th O Th O Th O O O Th O O Th O O Th O O Th O O O Th", "tags": "111110011001101000000000011101110111111111001001100110110110101100000001212111111121211212121212122122221121111111212222212221112212211122221222111111111111111111111111111111111111", "positions_angstrom": [[1.455, 9.534, 11.737], [5.818, 6.68, 14.287], [8.058, 9.806, 13.302], [1.519, 5.513, 12.521], [1.42, 10.359, 10.35], [8.188, 0.898, 7.138], [1.486, 5.811, 5.489], [4.142, 0.095, 12.212], [3.822, 6.51, 15.946], [5.612, 6.841, 7.486], [10.018, 4.666, 8.749], [8.358, 3.428, 10.584], [0.591, 0.162, 18.575], [2.063, 1.444, 8.109], [8.697, 9.194, 10.745], [3.98, 1.221, 6.161], [5.26, 0.381, 6.731], [0.76, 6.857, 7.805], [5.217, 0.581, 8.332], [10.128, 4.132, 6.242], [8.543, 2.496, 7.465], [6.962, 6.324, 8.284], [1.515, 7.2, 6.398], [6.756, 0.891, 6.326], [4.861, 9.972, 9.44], [2.263, 6.428, 11.404], [9.656, 2.427, 10.839], [10.4, 0.916, 15.639], [9.312, 0.175, 6.164], [6.845, 2.042, 13.503], [6.755, 5.519, 9.798], [3.869, 6.524, 11.628], [3.102, 7.544, 6.612], [1.752, 7.976, 11.508], [7.691, 5.485, 12.311], [5.093, 9.421, 12.721], [6.232, 9.321, 10.065], [0.732, 4.142, 12.922], [2.602, 10.263, 12.664], [10.353, 1.764, 9.507], [5.907, 3.725, 11.673], [9.835, 0.778, 19.349], [1.259, 4.335, 6.203], [4.125, 8.691, 8.747], [1.72, 5.8, 9.996], [7.865, 5.227, 7.419], [2.407, 1.551, 6.479], [1.078, 0.027, 14.935], [8.532, 5.525, 13.831], [0.943, 5.465, 8.626], [9.067, 4.085, 7.498], [7.747, 9.169, 9.446], [9.352, 2.018, 15.08], [0.387, 9.993, 8.028], [9.037, 10.094, 12.09], [8.48, 10.47, 18.991], [1.448, 0.438, 5.783], [9.11, 1.166, 11.683], [5.468, 0.621, 21.417], [7.754, 7.709, 8.717], [0.295, 3.289, 11.59], [8.077, 10.421, 8.483], [7.213, 4.484, 11.046], [5.558, 2.833, 13.037], [0.643, 8.482, 5.846], [5.111, 9.277, 6.407], [0.287, 9.986, 6.405], [4.492, 8.036, 7.29], [2.027, 2.975, 5.745], [0.948, 0.635, 9.03], [1.867, 4.512, 7.706], [4.074, 0.18, 10.605], [8.361, 9.76, 24.972], [9.968, 8.224, 17.554], [4.48, 9.754, 26.458], [9.342, 10.223, 16.034], [1.378, 0.778, 22.391], [9.161, 7.697, 20.233], [3.311, 4.306, 20.834], [2.098, 8.035, 22.273], [4.816, 3.626, 14.236], [6.041, 7.734, 22.49], [0.526, 0.999, 26.069], [4.391, 2.623, 21.313], [7.246, 1.012, 24.689], [0.417, 6.756, 21.879], [2.616, 1.226, 20.837], [5.778, 1.006, 26.083], [10.131, 5.894, 19.841], [3.118, 6.245, 24.978], [10.308, 0.883, 20.933], [1.671, 9.747, 26.497], [5.97, 3.925, 20.428], [4.48, 6.248, 26.46], [2.718, 6.167, 22.902], [1.673, 6.244, 26.497], [1.949, 8.853, 20.413], [6.926, 6.26, 26.511], [1.676, 2.745, 26.496], [0.64, 4.29, 20.646], [4.53, 4.504, 24.495], [0.529, 7.997, 26.074], [4.527, 1.002, 24.497], [0.528, 4.497, 26.073], [2.258, 5.977, 17.228], [6.414, 7.962, 20.539], [4.484, 2.756, 26.452], [5.606, 5.875, 22.192], [9.643, 2.92, 21.196], [1.386, 8.777, 18.457], [6.809, 9.011, 16.329], [7.065, 1.103, 22.471], [2.871, 9.874, 22.888], [1.9, 4.393, 22.291], [9.773, 1.011, 24.485], [3.053, 2.778, 22.88], [9.778, 8.005, 24.49], [4.531, 7.996, 24.5], [9.731, 9.76, 26.443], [5.777, 4.507, 26.085], [8.364, 6.26, 24.978], [3.552, 2.52, 16.682], [7.249, 8.008, 24.692], [6.926, 2.758, 26.505], [6.923, 9.758, 26.502], [9.689, 2.378, 18.994], [7.031, 4.456, 22.185], [0.413, 9.393, 22.537], [2.0, 0.997, 24.681], [9.732, 6.255, 26.451], [0.596, 2.699, 22.601], [8.362, 2.761, 24.974], [3.116, 9.748, 24.98], [7.847, 9.605, 22.762], [9.411, 8.064, 22.215], [3.79, 7.756, 18.664], [9.775, 4.508, 24.489], [2.004, 7.995, 24.688], [7.248, 4.514, 24.694], [2.0, 4.496, 24.683], [7.001, 2.128, 16.797], [9.734, 2.756, 26.445], [5.779, 8.004, 26.087], [3.116, 2.748, 24.974], [7.806, 4.907, 15.147], [7.69, 8.347, 18.398], [2.917, 1.672, 14.852], [1.964, 8.158, 16.597], [9.208, 5.308, 18.192], [6.676, 1.664, 18.848], [1.366, 4.178, 17.725], [4.613, 0.127, 15.347], [5.824, 9.964, 18.541], [4.851, 5.999, 19.756], [0.625, 5.911, 15.92], [4.152, 7.976, 21.649], [5.886, 2.801, 22.709], [1.283, 6.689, 18.902], [4.112, 9.774, 20.116], [1.597, 3.239, 13.913], [4.497, 8.804, 16.643], [0.048, 9.616, 12.521], [9.92, 4.023, 16.551], [4.397, 1.629, 12.715], [3.001, 10.199, 18.061], [3.966, 4.95, 17.983], [10.449, 8.193, 15.391], [0.861, 1.914, 16.542], [9.836, 4.556, 13.656], [7.243, 0.553, 15.123], [8.361, 2.818, 22.893], [6.225, 6.558, 17.853], [2.307, 2.17, 18.421], [9.0, 7.043, 14.068], [7.999, 6.594, 22.816], [5.768, 7.361, 12.402], [4.477, 1.932, 19.325], [8.606, 4.678, 20.933], [7.862, 1.759, 20.792], [5.502, 5.108, 16.029]]}, "structure_after_r2SCAN": {"cell_angstrom": [10.5, 10.5, 32.0], "elements": "Si O O O O Si O Si O O O O O O O O Si O O O O Si Si O Si Si Si Si O O O O O O O O O Si O O O Si Si O O O Si O Si Si Si Si O O Si O O O O O O O Si Si O O Si Si O Si O O Hf O O O Hf O O Hf O Hf Hf Hf O O O Hf Hf Hf O O O O O O O O O O O Hf O Hf Hf O O O Hf Hf O Hf O Hf O O O O O Hf Hf O O O O O Hf O O O O Hf Hf O Hf O O O O O O O Hf Hf O Th Th O O Th O O O Th O O O O Th O Th O Th O O O Th O O Th O O Th O O Th O O O Th", "tags": "111110011001101000000000011101110111111111001001100110110110101100000001212111111121211212121212122122221121111111212222212221112212211122221222111111111111111111111111111111111111", "positions_angstrom": [[1.42, 9.476, 11.69], [5.19, 7.023, 14.434], [8.08, 9.894, 13.296], [1.486, 5.641, 12.412], [1.369, 10.441, 10.399], [8.188, 0.898, 7.138], [1.486, 5.811, 5.489], [4.042, 0.141, 12.202], [2.978, 6.597, 15.616], [5.612, 6.841, 7.486], [10.018, 4.666, 8.749], [8.164, 3.324, 10.442], [-0.024, 0.528, 18.266], [2.063, 1.444, 8.109], [8.676, 9.215, 10.734], [3.98, 1.221, 6.161], [5.26, 0.381, 6.731], [0.76, 6.857, 7.805], [5.217, 0.581, 8.332], [10.128, 4.132, 6.242], [8.543, 2.496, 7.465], [6.962, 6.324, 8.284], [1.515, 7.2, 6.398], [6.756, 0.891, 6.326], [4.861, 9.972, 9.44], [2.334, 6.476, 11.315], [9.565, 2.464, 10.737], [9.997, 1.315, 15.303], [9.312, 0.175, 6.164], [6.473, 2.142, 13.205], [6.639, 5.471, 9.66], [3.916, 6.644, 11.578], [3.102, 7.544, 6.612], [1.746, 7.993, 11.255], [7.246, 5.265, 12.162], [5.214, 9.736, 12.781], [6.231, 9.338, 10.065], [0.52, 4.371, 12.738], [2.569, 10.102, 12.683], [10.319, 1.769, 9.443], [5.558, 3.578, 11.235], [9.191, 1.108, 18.987], [1.259, 4.335, 6.203], [4.125, 8.691, 8.747], [1.809, 5.771, 9.933], [7.865, 5.227, 7.419], [2.407, 1.551, 6.479], [0.598, 0.528, 14.424], [8.143, 5.559, 13.55], [0.943, 5.465, 8.626], [9.067, 4.085, 7.498], [7.734, 9.17, 9.44], [8.895, 2.394, 14.811], [0.387, 9.993, 8.028], [9.044, 10.126, 12.053], [7.843, 10.755, 18.672], [1.448, 0.438, 5.783], [9.164, 1.189, 11.658], [4.808, 0.986, 21.045], [7.754, 7.709, 8.717], [0.121, 3.472, 11.423], [8.077, 10.421, 8.483], [6.937, 4.342, 10.833], [5.19, 2.942, 12.717], [0.643, 8.482, 5.846], [5.111, 9.277, 6.407], [0.287, 9.986, 6.405], [4.492, 8.036, 7.29], [2.027, 2.975, 5.745], [0.948, 0.635, 9.03], [1.867, 4.512, 7.706], [4.0, 0.11, 10.59], [7.641, 10.12, 24.616], [9.285, 8.577, 17.269], [3.76, 10.113, 26.102], [8.985, 10.627, 15.78], [0.717, 1.144, 22.01], [8.49, 8.053, 19.944], [2.59, 4.605, 20.464], [1.421, 8.402, 21.905], [4.513, 3.893, 13.82], [5.358, 8.091, 22.155], [-0.194, 1.359, 25.712], [3.742, 2.976, 21.0], [6.526, 1.371, 24.332], [-0.273, 7.103, 21.566], [1.972, 1.604, 20.457], [5.058, 1.366, 25.726], [9.455, 6.268, 19.556], [2.398, 6.604, 24.621], [9.635, 1.269, 20.576], [0.951, 10.106, 26.14], [5.265, 4.356, 20.134], [3.76, 6.608, 26.103], [2.03, 6.515, 22.524], [0.953, 6.604, 26.14], [1.268, 9.232, 20.068], [6.206, 6.62, 26.154], [0.955, 3.105, 26.139], [-0.047, 4.624, 20.305], [3.81, 4.864, 24.138], [-0.192, 8.357, 25.717], [3.806, 1.361, 24.14], [-0.193, 4.857, 25.716], [1.396, 6.298, 16.87], [5.732, 8.227, 20.205], [3.763, 3.116, 26.095], [4.892, 6.242, 21.925], [8.954, 3.275, 20.88], [0.762, 9.168, 18.078], [6.44, 9.25, 16.018], [6.378, 1.459, 22.131], [2.189, 10.244, 22.524], [1.208, 4.738, 21.945], [9.053, 1.371, 24.129], [2.367, 3.125, 22.528], [9.058, 8.365, 24.133], [3.81, 8.356, 24.144], [9.01, 10.12, 26.087], [5.057, 4.866, 25.728], [7.644, 6.62, 24.621], [3.186, 3.083, 16.282], [6.528, 8.368, 24.336], [6.206, 3.118, 26.148], [6.203, 10.118, 26.145], [8.926, 2.701, 18.605], [6.345, 4.841, 21.861], [-0.274, 9.765, 22.19], [1.28, 1.356, 24.324], [9.012, 6.614, 26.094], [-0.089, 3.05, 22.273], [7.642, 3.121, 24.617], [2.396, 10.107, 24.623], [7.133, 9.947, 22.409], [8.74, 8.43, 21.908], [3.041, 8.121, 18.302], [9.055, 4.868, 24.132], [1.284, 8.355, 24.331], [6.528, 4.873, 24.337], [1.28, 4.856, 24.326], [6.591, 2.51, 16.52], [9.014, 3.116, 26.089], [5.059, 8.364, 25.73], [2.396, 3.108, 24.618], [7.432, 4.991, 14.874], [7.08, 8.531, 18.127], [2.516, 1.823, 14.622], [1.237, 8.471, 16.2], [8.377, 5.779, 17.967], [6.06, 1.88, 18.517], [0.536, 4.543, 17.453], [4.224, 0.345, 15.161], [5.182, 10.193, 18.18], [4.058, 6.348, 19.475], [-0.283, 6.28, 15.66], [3.462, 8.357, 21.277], [5.208, 3.153, 22.395], [0.573, 7.068, 18.584], [3.411, 10.162, 19.75], [1.279, 3.453, 13.782], [3.981, 8.934, 16.338], [-0.007, 9.453, 12.456], [9.023, 4.216, 16.443], [4.007, 1.741, 12.535], [2.398, 10.541, 17.662], [3.086, 5.207, 17.8], [9.7, 8.456, 15.11], [0.47, 2.201, 16.28], [9.608, 4.944, 13.303], [6.84, 0.776, 14.905], [7.671, 3.172, 22.542], [5.361, 6.87, 17.504], [1.841, 2.791, 18.076], [8.058, 7.189, 13.556], [7.306, 6.938, 22.479], [5.816, 7.542, 12.571], [3.889, 2.313, 18.979], [7.938, 5.04, 20.639], [7.172, 2.113, 20.453], [4.6, 5.197, 15.808]]}, "run_times": ["melt and quench of 2 cells with the learned potential PET-MAD, 64 runs (180 atoms): 2,198 to 5,347 s each on 4 vCPUs (AMD EPYC, Intel Xeon).", "r²SCAN relaxation, 127 runs (180 atoms): 214 to 1,680 s each on 16 vCPUs (AMD EPYC, Intel Xeon).", "HSE06 single point, 4 runs (180 atoms): 546 to 1,137 s each on 16 vCPUs (AMD EPYC, Intel Xeon)."]}